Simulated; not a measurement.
{"formula": "GdYO2Br2", "space_group": "P4mm", "property": "magnetocrystalline anisotropy and orbital moments", "method": {"name": "r²SCAN with spin–orbit coupling, in the projected form, by second variation, and then self-consistently", "program": "dft", "known_error": "On insulators of Gd and Eu in our tests, the results that passed our checks missed the measured anisotropy by up to 0.4 meV for each such atom. r²SCAN has no unique form for spins that can tilt. On 60 random magnets with small cells, in the DFT code but with older PAW data and coarser k-meshes, the spin–orbit part in its multicollinear form, which we trust less, differed from the projected form's by a median of 21%, and had the other sign for 6."}, "notes": ["In the calculated order, spins are opposed in all of the Gd–Gd pairs at 3.86 Å and in none at 5.45 Å. The real crystal's pattern can be another.", "A half-filled f shell has next to no orbital moment, so its own anisotropy is small. In our tests on gadolinium and on compounds of it and of europium, the results that passed our checks missed the measured anisotropy by up to 0.4 meV for each such atom in insulators, in r²SCAN, and by up to 1.8 in metals, in PBEsol.", "The anisotropy is for 0 K, and includes the dipolar energy. We haven't tested the orbital moments against measurements.", "The remaining notes are on the crystal's structure and ground state.", "The gap in r²SCAN+rVV10 is typically 20 to 30% too narrow, by our tests.", "r²SCAN+rVV10 can choose the wrong magnetic order, or give one to a crystal that really has none."], "structure": {"cell": {"a": 3.857, "c": 8.168}, "sites": [["Gd", "1a", 0, 0, 0], ["Y", "1b", 0.5, 0.5, 0.2802], ["O", "2c", 0.5, 0, 0.1438], ["Br", "1a", 0, 0, 0.479], ["Br", "1b", 0.5, 0.5, 0.804]], "relaxed_in": "r²SCAN+rVV10", "starting_structure": "a calculated one from the Open Quantum Materials Database"}, "values": {"anisotropy_constant_MJ_per_m3": 0.27, "anisotropy_energy_meV_per_magnetic_atom": 0.21, "easy_axis": "c", "direction_is_clear_of_the_known_error": false, "orbital_moments_μB": {"spins along c": {"Gd": 0.017}, "spins along a": {"Gd": 0.015}}}, "ground_state": {"method": "r²SCAN+rVV10", "program": "dft", "energy_above_hull_meV_per_atom": 1, "magnetic_order": "antiferromagnetic"}, "notes_on_the_results": {"notes": ["Spin–orbit coupling is added to the collinear state by second variation, and then self-consistently. In r²SCAN the spin moments within atomic spheres are Gd ±6.84 μB. Without spin–orbit coupling, and on a rough k-mesh, the gap is about 4.4 eV. With the coupling, the narrowest in the self-consistent runs is 4.13 eV.", "The easy axis comes out as c. Spins at right angles to it, along a, cost 0.206 meV per magnetic atom more, so K = 0.272 MJ/m³. K is less than semilocal functionals can miss by for half-filled f shells, so which direction is easier isn't settled.", "In meV per magnetic atom, the energy along a less that along c is made of +0.121 from spin–orbit coupling in second variation, −0.005 from making it self-consistent and +0.091 from the dipolar fields between the atoms (without a sample's shape). Half the change in each element's spin–orbit energy is Gd +0.073, Y +0.003, O +0.007, Br +0.008. That splits what two elements cause together equally between them, and would add up to the first part if second order were exact.", "Orbital moments are means over a site's atoms, projected on orthogonalised (Löwdin) atomic orbitals, in second variation, and positive where parallel to the atom's spin.", "The dipolar part is summed over the spin density of the run without spin–orbit coupling. It leaves out each atom's field on itself, taking an atom to be all the points that lie nearest to it. With touching spheres as the atoms, it would be +0.092 meV per magnetic atom, in place of +0.091.", "In its projected form, r²SCAN sees the spin density only along the direction that is being tested, so a tilt of the spins away from that direction has no exchange field.", "The finest k-mesh has 600 points, with a smearing of 0.05 eV. The directions are compared by their free energies at that smearing. The PAW data and the cutoff, of 594 eV, are the defaults of the DFT code."]}, "run_times": {"this_property": ["r²SCAN single point (12 atoms, 75 k-points, spin-polarised): 18 s on 8 vCPUs (Intel Xeon).", "NumPy and SciPy, dipolar sum over the spin density: 10 s on 8 vCPUs (Intel Xeon).", "r²SCAN single point with force-theorem magnetic anisotropy, continued from the converged state (12 atoms, 75 k-points, 600-point k-mesh for the non-self-consistent bands, spin-polarised): 2.1 min on 8 vCPUs (Intel Xeon).", "r²SCAN+SOC single point, 2 runs (12 atoms, 600 k-points, non-collinear): 2.7 to 4.1 min each on 8 vCPUs (Intel Xeon).", "Together these used 74 vCPU-minutes."]}}